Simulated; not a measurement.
{"formula": "Y0.967Ni0.033N", "space_group": "Fm-3m", "property": "random alloy", "of": {"alloy": "Y1-xNixN", "x": 0.033}, "method": {"name": "r²SCAN on a special quasirandom cell of 60 atoms, at 0 K and without the entropy of mixing", "program": "The DFT code, and icet 4.0 for the arrangement", "known_error": "We have no test on such alloys, and in our tests on eight alloys of two metals, the mixing energy missed the measured or fitted one by 17 meV per atom on average, and by 48 in Cu–Au."}, "notes": ["In our tests two codes' mixing energies differed by up to 1.3 meV per atom, which here would be 0.08 eV in the interaction parameter.", "The cell's spins were started in the ferromagnetic order that was found for NiN. No other start was tried, so a lower state may exist, and a real alloy's spins may be disordered. The mixing energy is taken from each end member's own lowest state, which for YN has no moments.", "In our tests on metals, r²SCAN made strong magnets' moments 14% too large on average, and gave moments to many that have no magnetic order, which can also shift a mixing energy.", "Without a U, r²SCAN's gap in a compound with moments on an open d shell can be several times too narrow, or missing.", "The cell holds a single Ni atom, so it shows an isolated impurity and no clusters.", "The distances are means over each shared site's 6 nearest atoms."], "structure": {"cell": {"a": 4.881}, "sites": [[{"Y": 0.967, "Ni": 0.033}, "4a", 0, 0, 0], ["N", "4b", 0.5, 0.5, 0.5]], "relaxed_in": "r²SCAN", "starting_structure": "one between the relaxed YN and NiN, both begun in the structure of YN, which is a measured one from the Crystallography Open Database"}, "values": {"mixing_energy_meV_per_atom": 29.1, "interaction_parameter_eV_per_shared_site": 1.808, "formation_energy_eV_per_atom": -1.85, "net_spin_moment_μB_per_atom": 0.03, "mean_sizes_of_spin_moments_in_atomic_spheres_μB": {"Ni": 1.48}, "density_g_per_cm3": 5.82, "volume_Å3_per_atom": 14.53, "volume_above_vegards_law_percent": 0.8, "mean_nearest_neighbour_distances_Å": {"Y–N": 2.44, "Ni–N": 2.47}}, "ground_state": {"method": "r²SCAN", "program": "dft", "energy_above_hull_meV_per_atom": 44}, "notes_on_the_results": {"notes": ["The cell has no gap in r²SCAN, so HSE06 wasn't run.", "Among measured and predicted phases the hull is of YN (Fm-3m), solid N2 (Pa-3) and Ni, and lies 15 meV per atom below the end members in this structure, from which the mixing energy is taken.", "The mixing energy takes the end members on the cell's own k-points, and would be 29.1 meV per atom with them on their usual meshes. In our tests on small cells of metals, the k-points left errors of up to 4 meV per atom in the mixing energy.", "One atom has most of the cell's spin, so the net moment is an isolated impurity's, and tells of no order.", "The structure is the supercell's average, in YN's symmetry, and the atoms lie up to 0.05 Å from its sites. A learned potential took the relaxation's first steps, and DFT finished it.", "The formation energy is relative to hcp Y (ferromagnetic in r²SCAN, unlike the real metal; the moments lower that metal by about 40 meV per Y atom), ferromagnetic fcc Ni and N₂ molecules."]}, "run_times": {"this_property": ["r²SCAN single point, 3 runs (2 atoms): from 4 s (3,456 k-points) to 5 s (7×7×7 k-mesh, spin-polarised) on 4 vCPUs (AMD EPYC), summing to 13 s.", "r²SCAN relaxation (2 atoms, 9×9×9 k-mesh, 4 steps): 4 s on 4 vCPUs (AMD EPYC).", "r²SCAN single point with band energies, 2 runs (2 atoms, 9×9×9 k-mesh): 3 s (bands at 146 k-points) and 3 s (bands at 5 k-points) on 4 vCPUs (AMD EPYC).", "The learned potential PET-OMat, first guess at the structure, which DFT may not use (2 atoms): 8 s on 4 vCPUs (AMD EPYC).", "r²SCAN single point, 19 runs: from 4 s (2 atoms, 15×15×15 k-mesh, spin-polarised, light settings) to 97 s (2 atoms, 3,600 k-points, spin-polarised) on 4 vCPUs, summing to 4.6 min.", "r²SCAN single point (60 atoms, 120 k-points, spin-polarised): 8.1 min on 16 vCPUs (Intel Xeon).", "r²SCAN relaxation, 11 runs: from 5 s (2 atoms, 13×13×13 k-mesh, 4 steps) to 32 s (2 atoms, 24×24×24 k-mesh, spin-polarised, 6 steps) on 4 vCPUs, summing to 2.0 min.", "r²SCAN relaxation, 4 runs (spin-polarised): from 12 s (8 atoms, 600 k-points, 8 steps) to 6.0 min (60 atoms, 60 k-points, 4 steps) on 16 vCPUs (Intel Xeon), summing to 7.2 min.", "r²SCAN single point with band energies (2 atoms, 24×24×24 k-mesh, bands at 376 k-points, spin-polarised): 15 s on 4 vCPUs (Intel Xeon).", "The learned potential PET-OMat, relaxations of the shaken end members, with the choice of their supercell (60 atoms): 13 s on 4 vCPUs (Intel Xeon).", "icet and the learned potential PET-OMat, search for a special quasirandom structure, and its relaxation to start DFT from (60 atoms): 23 s on 4 vCPUs (AMD EPYC).", "Together these used 4.6 vCPU-hours.", "Its runs, timed or not, include those on its pure end members."]}}